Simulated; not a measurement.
{"formula": "Zr1.5Ta0.5Si", "space_group": "I4/mcm", "property": "random alloy", "of": {"alloy": "(Zr1-xTax)2Si", "x": 0.25}, "method": {"name": "r²SCAN on a special quasirandom cell of 60 atoms, at 0 K and without the entropy of mixing", "program": "The DFT code, and icet 4.0 for the arrangement", "known_error": "We have no test on such alloys, and in our tests on eight alloys of two metals, the mixing energy missed the measured or fitted one by 17 meV per atom on average, and by 48 in Cu–Au."}, "values": {"mixing_energy_meV_per_atom": 16.8, "interaction_parameter_eV_per_shared_site": 0.134, "formation_energy_eV_per_atom": -0.756, "density_g_per_cm3": 7.69, "volume_Å3_per_atom": 18.39, "volume_above_vegards_law_percent": -0.6}, "structure": {"cell": {"a": 6.488, "c": 5.242}, "sites": [[{"Zr": 0.75, "Ta": 0.25}, "8h", 0.1584, 0.6584, 0], ["Si", "4a", 0, 0, 0.25]], "relaxed_in": "r²SCAN", "starting_structure": "one between the relaxed Zr2Si and Ta2Si, both begun in the structure of Zr2Si, which is a measured one from the Crystallography Open Database"}, "ground_state": {"method": "r²SCAN", "program": "dft", "energy_above_hull_meV_per_atom": 48}, "notes_on_the_results": {"notes": ["Among measured and predicted phases the hull is of Zr2Si (I4/mcm) and ZrTaSi (Pnma), and lies 31 meV per atom below the end members in this structure, from which the mixing energy is taken.", "The mixing energy takes the end members on the cell's own k-points, and would be 16.8 meV per atom with them on their usual meshes. In our tests on small cells of metals, the k-points left errors of up to 4 meV per atom in the mixing energy.", "Neither end member was found to have moments, and the cell was calculated without spin. Another cell, which was started with parallel spins on Ta, gave a mixing energy of 16.8 meV per atom, at x = 0.25.", "The structure is the supercell's average, in Zr2Si's symmetry, and the atoms lie up to 0.10 Å from its sites. A learned potential took the relaxation's first steps, and DFT finished it.", "The formation energy is relative to bcc Ta, ω-Zr (lower in r²SCAN than its usual form) and diamond Si.", "Another structure of this formula, one from OQMD in space group Fmm2, lies 4 meV per atom below the crystal, which counts as a tie, and has nearly the same volume."]}, "run_times": {"this_property": ["r²SCAN single point, 6 runs (6 atoms): from 5 s (96 k-points, spin-polarised) to 32 s (1,000 k-points) on 4 vCPUs, summing to 1.8 min.", "r²SCAN relaxation (6 atoms, 7×7×7 k-mesh, 5 steps): 6 s on 4 vCPUs (AMD EPYC).", "r²SCAN relaxation (6 atoms, 768 k-points, 4 steps): 5 s on 16 vCPUs (AMD EPYC).", "r²SCAN single point with band energies (6 atoms, 360 k-points, bands at 216 k-points): 8 s on 4 vCPUs (Intel Xeon).", "The learned potential PET-MAD, first guess at the structure, which DFT may not use (6 atoms): 14 s on 4 vCPUs (AMD EPYC).", "r²SCAN single point, 5 runs (6 atoms): from 4 s (7×7×7 k-mesh, light settings) to 11 s (10×10×10 k-mesh) on 4 vCPUs (AMD EPYC), summing to 36 s.", "r²SCAN single point, 3 runs: from 16 s (6 atoms, 1,000 k-points) to 2.7 min (60 atoms, 100 k-points) on 16 vCPUs (AMD EPYC), summing to 5.7 min.", "r²SCAN relaxation (6 atoms, 360 k-points, 5 steps): 8 s on 4 vCPUs (AMD EPYC).", "r²SCAN relaxation, 3 runs (60 atoms, 48 k-points): from 2.8 min (5 steps) to 6.4 min (spin-polarised, 4 steps) on 16 vCPUs (AMD EPYC), summing to 15 min.", "r²SCAN single point with band energies (6 atoms, 8×8×8 k-mesh, bands at 216 k-points): 15 s on 4 vCPUs (AMD EPYC).", "The learned potential PET-OMat, relaxations of the shaken end members, with the choice of their supercell (60 atoms): 26 s on 4 vCPUs (AMD EPYC).", "icet and the learned potential PET-OMat, search for a special quasirandom structure, and its relaxation to start DFT from (60 atoms): 29 s on 4 vCPUs (AMD EPYC).", "Together these used 5.9 vCPU-hours.", "Its runs, timed or not, include those on its pure end members."]}}